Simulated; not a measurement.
{"material": "amorphous InTaO₄ on Si", "family": "amorphous insulators on silicon, germanium and other cubic channels", "design": {"channel": "Si", "host": "In", "guest": "Ta", "share": 0.5, "nitrogen": 0}, "what": "one periodic stack of amorphous InTaO₄ and Si(001), with two interfaces", "formula": "In19Ta19O92Si88", "method": "A stack is periodic, with two abrupt interfaces on Si(001), and has no native oxide, interlayer, hydrogen or fixed charge. The insulator has just enough extra anions to take the electrons of the faces' cut bonds. The insulator was melted and quenched between the faces by the learned potential PET-MAD, with every mass set to 25 u, under restraints that keep the channel whole, its back bonds free of anions, the anions apart and the film unpolarised. Then r²SCAN relaxed it for up to about eight steps at one k-point, with the channel's inner planes held, and lined up the two sides by the potentials at their atoms. The insulator's edges are medians over 6 cells of the glass alone, which PET-MAD quenched and r²SCAN relaxed. They are from PBE0 with 1/ε∞ of exact exchange, in one snapshot of PET-MAD's zero-point and 300 K vibrations. The channel's edges are HSE06's at r²SCAN's lattice, with the valence edge raised as spin–orbit coupling raises r²SCAN's. The code is our DFT code, but for the channel's lattice and spin–orbit shift and the glass's ε∞, which are VASP's.", "check_against_measurements": {"summary": "This method failed its check, against internal photoemission from one group on 12 channels and photoemission from seven groups on silicon. Between channels, a change in the insulator's conduction edge over the channel's valence edge was 0.68 eV off (root mean square), where 0.5 was allowed and predicting no change gives 0.70. A change of insulator was 0.69 eV off for electrons, against 0.64, and 0.87 for holes, against 0.92. Without silica, both were about twice as far off as predicting no change. Against internal photoemission, the conduction edges of insulators other than silica lay 0.5 eV too low on silicon, on average, and 0.5 eV too high on germanium. Barriers for holes were 0.7 eV too high on average, and Al₂O₃'s and HfO₂'s on silicon 0.9 to 2.3 eV too high. Nine of the alloy channels weren't compared, SiGe among them. The channel's gap, which the barrier for electrons subtracts, is unchecked, as are the density, the permittivity and the bonds.", "properties": {}}, "caveats": ["The potential feels no long-range field, and it sets where the ions near the interface end up, and so the interface's dipole. Melting eight pairs again in r²SCAN moved their mean barriers by up to 0.7 eV, and the standard errors leave that out.", "A stack has a gap if r²SCAN gives it over 0.3 eV at its one k-point. The others are averaged in, and the mean is unsound if they are the majority.", "By our own rule, a cell is partly crystallised if its cations' strongest Bragg peak is over half a perfect crystal's. Glassy ones have 0.15 to 0.4 of it, and some lie between.", "The hybrid's gaps of these glasses can miss those of real films by about 2 eV either way. Silica's is 9.9 eV against a measured 8.9 (Afanas'ev and Stesmans, 2000)."], "against_photoemission": "This very pair wasn't compared. In the check's Ta₂O₅ on Si, the barrier for holes is 0.53 eV above one group's measured value. This design may miss by another amount.", "this_stack": {"electron_barrier_ev": 0.061, "hole_barrier_ev": 3.536, "r2scan_gap_at_one_k_point_ev": 0.536}, "mean_of_all_stacks": {"electron_barrier_ev": 0.303, "hole_barrier_ev": 3.295, "percent_with_a_gap": 60.0}, "partly_crystallised": false, "strongest_bragg_peak_of_the_cations": 0.277, "mean_atom_of_the_channel_faces": {"bonds_to_insulator_anions": 2.0, "bonds_to_insulator_cations": 0.0, "bonds_along_the_face": 0.0, "share_with_under_four_bonds": 0.0}, "largest_force_left_ev_angstrom": 0.088, "quench_ps": 15.0, "structure_from_learned_potential": {"lattice_angstrom": [[10.88, 0.0, 0.0], [0.0, 10.88, 0.0], [0.0, 0.0, 31.71]], "sites_fractional": [["Si", 0.9777, 0.9806, 0.4312], ["Si", 0.2759, 0.2801, 0.4327], ["Si", 0.0227, 0.5219, 0.4245], ["Si", 0.2238, 0.7366, 0.4301], ["Si", 0.525, 0.0053, 0.4297], ["Si", 0.7217, 0.2246, 0.4297], ["Si", 0.4893, 0.4845, 0.4347], ["Si", 0.7762, 0.7693, 0.4288], ["Si", 0.1367, 0.3794, 0.385], ["Si", 0.3754, 0.1228, 0.391], ["Si", 0.1198, 0.877, 0.3865], ["Si", 0.3783, 0.6283, 0.3907], ["Si", 0.6232, 0.376, 0.3881], ["Si", 0.8753, 0.1261, 0.3882], ["Si", 0.6325, 0.8735, 0.3848], ["Si", 0.8793, 0.6295, 0.3844], ["Si", 0.0024, 0.2519, 0.3449], ["Si", 0.2505, 0.0024, 0.3453], ["Si", 0.0018, 0.7526, 0.3417], ["Si", 0.2578, 0.5065, 0.3432], ["Si", 0.4978, 0.2487, 0.3449], ["Si", 0.7536, 0.0027, 0.3428], ["Si", 0.5006, 0.7497, 0.3447], ["Si", 0.75, 0.4996, 0.3445], ["Si", 0.125, 0.125, 0.3002], ["Si", 0.375, 0.375, 0.3002], ["Si", 0.125, 0.625, 0.3002], ["Si", 0.375, 0.875, 0.3002], ["Si", 0.625, 0.125, 0.3002], ["Si", 0.875, 0.375, 0.3002], ["Si", 0.625, 0.625, 0.3002], ["Si", 0.875, 0.875, 0.3002], ["Si", 0.0, 0.0, 0.2573], ["Si", 0.25, 0.25, 0.2573], ["Si", 0.0, 0.5, 0.2573], ["Si", 0.25, 0.75, 0.2573], ["Si", 0.5, 0.0, 0.2573], ["Si", 0.75, 0.25, 0.2573], ["Si", 0.5, 0.5, 0.2573], ["Si", 0.75, 0.75, 0.2573], ["Si", 0.125, 0.375, 0.2144], ["Si", 0.375, 0.125, 0.2144], ["Si", 0.125, 0.875, 0.2144], ["Si", 0.375, 0.625, 0.2144], ["Si", 0.625, 0.375, 0.2144], ["Si", 0.875, 0.125, 0.2144], ["Si", 0.625, 0.875, 0.2144], ["Si", 0.875, 0.625, 0.2144], ["Si", 0.0, 0.25, 0.1715], ["Si", 0.25, 0.0, 0.1715], ["Si", 0.0, 0.75, 0.1715], ["Si", 0.25, 0.5, 0.1715], ["Si", 0.5, 0.25, 0.1715], ["Si", 0.75, 0.0, 0.1715], ["Si", 0.5, 0.75, 0.1715], ["Si", 0.75, 0.5, 0.1715], ["Si", 0.125, 0.125, 0.1287], ["Si", 0.375, 0.375, 0.1287], ["Si", 0.125, 0.625, 0.1287], ["Si", 0.375, 0.875, 0.1287], ["Si", 0.625, 0.125, 0.1287], ["Si", 0.875, 0.375, 0.1287], ["Si", 0.625, 0.625, 0.1287], ["Si", 0.875, 0.875, 0.1287], ["Si", 0.9981, 0.0021, 0.0841], ["Si", 0.2463, 0.2521, 0.0841], ["Si", 0.0033, 0.4962, 0.0851], ["Si", 0.2504, 0.7511, 0.0842], ["Si", 0.5017, 0.9955, 0.0871], ["Si", 0.7467, 0.2536, 0.0867], ["Si", 0.4964, 0.502, 0.0846], ["Si", 0.7496, 0.7521, 0.0854], ["Si", 0.1207, 0.3709, 0.0372], ["Si", 0.3766, 0.1208, 0.0463], ["Si", 0.1222, 0.8762, 0.0406], ["Si", 0.3764, 0.626, 0.0392], ["Si", 0.6201, 0.3747, 0.0432], ["Si", 0.8694, 0.1315, 0.0429], ["Si", 0.6208, 0.8713, 0.0418], ["Si", 0.8785, 0.6276, 0.0451], ["Si", 0.9559, 0.2774, 0.9951], ["Si", 0.2735, 0.983, 0.0019], ["Si", 0.0208, 0.7248, 0.9994], ["Si", 0.2299, 0.5206, 0.9975], ["Si", 0.5152, 0.2229, 0.0027], ["Si", 0.7232, 0.0234, 0.0037], ["Si", 0.4802, 0.7722, 0.9941], ["Si", 0.7599, 0.4949, 0.0047], ["O", 0.9307, 0.9862, 0.8152], ["O", 0.5155, 0.7514, 0.9445], ["In", 0.5905, 0.2589, 0.8575], ["O", 0.7727, 0.319, 0.6051], ["In", 0.6994, 0.9289, 0.5701], ["In", 0.7425, 0.9542, 0.8308], ["O", 0.8383, 0.5761, 0.871], ["O", 0.6221, 0.1248, 0.9862], ["O", 0.7906, 0.9585, 0.9637], ["O", 0.856, 0.8424, 0.5943], ["Ta", 0.6153, 0.3989, 0.5964], ["Ta", 0.8742, 0.8826, 0.9178], ["O", 0.7622, 0.8958, 0.6837], ["In", 0.2669, 0.6073, 0.831], ["Ta", 0.4045, 0.4182, 0.7687], ["O", 0.3423, 0.2691, 0.7326], ["Ta", 0.7873, 0.8199, 0.7364], ["O", 0.785, 0.651, 0.7087], ["O", 0.1041, 0.6347, 0.6996], ["In", 0.6841, 0.5147, 0.905], ["O", 0.3459, 0.7391, 0.8691], ["O", 0.3276, 0.0411, 0.5336], ["Ta", 0.6678, 0.6137, 0.5197], ["O", 0.2407, 0.4494, 0.7862], ["O", 0.2902, 0.4692, 0.9541], ["O", 0.4329, 0.5833, 0.7931], ["O", 0.503, 0.3248, 0.8034], ["O", 0.6197, 0.1186, 0.4399], ["O", 0.5371, 0.5352, 0.5646], ["In", 0.1694, 0.6673, 0.5212], ["In", 0.417, 0.6389, 0.5983], ["O", 0.2418, 0.0405, 0.9553], ["O", 0.0635, 0.8201, 0.5363], ["O", 0.7299, 0.8527, 0.8882], ["O", 0.4874, 0.9836, 0.6984], ["O", 0.5578, 0.8548, 0.8268], ["O", 0.5917, 0.7496, 0.7416], ["Ta", 0.125, 0.5421, 0.6518], ["In", 0.1459, 0.354, 0.8379], ["O", 0.708, 0.9553, 0.7664], ["O", 0.2739, 0.9213, 0.6383], ["O", 0.9315, 0.0322, 0.8984], ["In", 0.1551, 0.9885, 0.5177], ["O", 0.1045, 0.0015, 0.5835], ["Ta", 0.3623, 0.356, 0.9143], ["O", 0.2796, 0.178, 0.6219], ["O", 0.5896, 0.2419, 0.5555], ["O", 0.2955, 0.5352, 0.6326], ["O", 0.125, 0.6237, 0.9855], ["O", 0.8761, 0.8745, 0.4438], ["O", 0.4783, 0.308, 0.6211], ["O", 0.5882, 0.6464, 0.8695], ["O", 0.3161, 0.804, 0.722], ["O", 0.2524, 0.7959, 0.4766], ["O", 0.2207, 0.2402, 0.904], ["Ta", 0.7611, 0.235, 0.5349], ["Ta", 0.9528, 0.6404, 0.8367], ["In", 0.5148, 0.924, 0.763], ["O", 0.4518, 0.4709, 0.7119], ["O", 0.8299, 0.1538, 0.693], ["O", 0.7667, 0.0684, 0.5302], ["Ta", 0.3934, 0.8649, 0.6744], ["O", 0.1766, 0.2039, 0.7983], ["In", 0.8954, 0.3092, 0.6571], ["O", 0.0894, 0.5468, 0.8547], ["O", 0.8685, 0.3998, 0.7125], ["O", 0.8222, 0.6365, 0.5447], ["O", 0.9578, 0.4474, 0.4621], ["O", 0.1937, 0.082, 0.7005], ["In", 0.4349, 0.1398, 0.5811], ["O", 0.7263, 0.6974, 0.4697], ["O", 0.7608, 0.2704, 0.4767], ["Ta", 0.8563, 0.0254, 0.6582], ["O", 0.7021, 0.5663, 0.9653], ["O", 0.732, 0.1291, 0.8579], ["O", 0.1601, 0.3857, 0.6744], ["O", 0.516, 0.9662, 0.5826], ["In", 0.4323, 0.8761, 0.528], ["O", 0.0968, 0.5009, 0.5389], ["Ta", 0.8318, 0.5236, 0.7474], ["O", 0.4879, 0.7309, 0.6516], ["Ta", 0.299, 0.0771, 0.9002], ["O", 0.9563, 0.2304, 0.9461], ["O", 0.2999, 0.4413, 0.8665], ["O", 0.4939, 0.925, 0.4699], ["O", 0.1597, 0.9611, 0.774], ["O", 0.8624, 0.3933, 0.9902], ["O", 0.4312, 0.9592, 0.899], ["In", 0.068, 0.3433, 0.5002], ["O", 0.6789, 0.4976, 0.771], ["O", 0.9736, 0.4703, 0.6284], ["O", 0.1243, 0.6238, 0.4462], ["O", 0.7526, 0.3307, 0.8957], ["O", 0.9616, 0.7761, 0.9554], ["O", 0.0205, 0.9274, 0.6525], ["Ta", 0.0228, 0.8392, 0.5962], ["O", 0.4326, 0.2685, 0.9638], ["In", 0.6106, 0.658, 0.8042], ["Ta", 0.0781, 0.9178, 0.8251], ["O", 0.6017, 0.7644, 0.5428], ["O", 0.6314, 0.5017, 0.6431], ["O", 0.7196, 0.4343, 0.541], ["O", 0.0376, 0.0434, 0.4724], ["O", 0.8047, 0.7198, 0.795], ["O", 0.1855, 0.9998, 0.8636], ["O", 0.9803, 0.8013, 0.8673], ["O", 0.0886, 0.6863, 0.6116], ["O", 0.4265, 0.1924, 0.8822], ["Ta", 0.8772, 0.2087, 0.8922], ["O", 0.9524, 0.8404, 0.738], ["O", 0.2075, 0.2433, 0.4768], ["O", 0.5241, 0.4064, 0.8976], ["O", 0.3936, 0.0524, 0.7823], ["O", 0.3245, 0.7341, 0.554], ["O", 0.5511, 0.5361, 0.4773], ["Ta", 0.4953, 0.7966, 0.8853], ["O", 0.3818, 0.382, 0.4457], ["O", 0.9592, 0.5327, 0.7866], ["O", 0.9338, 0.2923, 0.5429], ["O", 0.1174, 0.7441, 0.8044], ["O", 0.0063, 0.1601, 0.6393], ["O", 0.9812, 0.2759, 0.8553], ["In", 0.9121, 0.4833, 0.566], ["Ta", 0.1555, 0.0713, 0.6411], ["In", 0.3445, 0.3454, 0.667], ["O", 0.7573, 0.0641, 0.6146], ["In", 0.5819, 0.6056, 0.695], ["O", 0.3711, 0.8744, 0.9918], ["Ta", 0.2584, 0.1235, 0.7565], ["In", 0.1321, 0.7877, 0.737]]}, "structure_after_r2scan": {"lattice_angstrom": [[10.88, 0.0, 0.0], [0.0, 10.88, 0.0], [0.0, 0.0, 31.71]], "sites_fractional": [["Si", 0.9738, 0.9793, 0.4302], ["Si", 0.276, 0.2792, 0.4313], ["Si", 0.0235, 0.5216, 0.4241], ["Si", 0.2231, 0.7409, 0.4284], ["Si", 0.5241, 0.0059, 0.4287], ["Si", 0.7192, 0.2233, 0.4292], ["Si", 0.4874, 0.4831, 0.4342], ["Si", 0.7753, 0.7684, 0.4273], ["Si", 0.1364, 0.3792, 0.3848], ["Si", 0.3749, 0.1226, 0.3908], ["Si", 0.1172, 0.8786, 0.3855], ["Si", 0.3792, 0.6302, 0.3912], ["Si", 0.6225, 0.3762, 0.3884], ["Si", 0.8734, 0.1269, 0.3883], ["Si", 0.6321, 0.8742, 0.3846], ["Si", 0.8789, 0.6281, 0.3844], ["Si", 0.0019, 0.2516, 0.3447], ["Si", 0.2505, 0.0027, 0.3447], ["Si", 0.0006, 0.7513, 0.3413], ["Si", 0.2581, 0.5072, 0.3432], ["Si", 0.4978, 0.2486, 0.3447], ["Si", 0.7534, 0.0025, 0.3425], ["Si", 0.5011, 0.7501, 0.3442], ["Si", 0.7495, 0.4987, 0.3442], ["Si", 0.125, 0.125, 0.3002], ["Si", 0.375, 0.375, 0.3002], ["Si", 0.125, 0.625, 0.3002], ["Si", 0.375, 0.875, 0.3002], ["Si", 0.625, 0.125, 0.3002], ["Si", 0.875, 0.375, 0.3002], ["Si", 0.625, 0.625, 0.3002], ["Si", 0.875, 0.875, 0.3002], ["Si", 0.0, 0.0, 0.2573], ["Si", 0.25, 0.25, 0.2573], ["Si", 0.0, 0.5, 0.2573], ["Si", 0.25, 0.75, 0.2573], ["Si", 0.5, 0.0, 0.2573], ["Si", 0.75, 0.25, 0.2573], ["Si", 0.5, 0.5, 0.2573], ["Si", 0.75, 0.75, 0.2573], ["Si", 0.125, 0.375, 0.2144], ["Si", 0.375, 0.125, 0.2144], ["Si", 0.125, 0.875, 0.2144], ["Si", 0.375, 0.625, 0.2144], ["Si", 0.625, 0.375, 0.2144], ["Si", 0.875, 0.125, 0.2144], ["Si", 0.625, 0.875, 0.2144], ["Si", 0.875, 0.625, 0.2144], ["Si", 0.0, 0.25, 0.1715], ["Si", 0.25, 0.0, 0.1715], ["Si", 0.0, 0.75, 0.1715], ["Si", 0.25, 0.5, 0.1715], ["Si", 0.5, 0.25, 0.1715], ["Si", 0.75, 0.0, 0.1715], ["Si", 0.5, 0.75, 0.1715], ["Si", 0.75, 0.5, 0.1715], ["Si", 0.125, 0.125, 0.1287], ["Si", 0.375, 0.375, 0.1287], ["Si", 0.125, 0.625, 0.1287], ["Si", 0.375, 0.875, 0.1287], ["Si", 0.625, 0.125, 0.1287], ["Si", 0.875, 0.375, 0.1287], ["Si", 0.625, 0.625, 0.1287], ["Si", 0.875, 0.875, 0.1287], ["Si", 0.999, 0.0011, 0.0841], ["Si", 0.2464, 0.2513, 0.0841], ["Si", 0.0032, 0.4956, 0.085], ["Si", 0.2514, 0.7502, 0.084], ["Si", 0.5017, 0.9945, 0.0871], ["Si", 0.7475, 0.2524, 0.0866], ["Si", 0.4974, 0.5008, 0.0847], ["Si", 0.7505, 0.7512, 0.0855], ["Si", 0.1198, 0.3689, 0.0368], ["Si", 0.376, 0.1196, 0.0461], ["Si", 0.1224, 0.8749, 0.0401], ["Si", 0.3762, 0.6233, 0.0389], ["Si", 0.6205, 0.3731, 0.043], ["Si", 0.87, 0.1293, 0.0426], ["Si", 0.6207, 0.8688, 0.0416], ["Si", 0.8788, 0.6268, 0.0446], ["Si", 0.9539, 0.2764, 0.9954], ["Si", 0.2754, 0.9801, 0.002], ["Si", 0.0225, 0.722, 0.9994], ["Si", 0.2291, 0.5182, 0.9976], ["Si", 0.5164, 0.2205, 0.0033], ["Si", 0.7218, 0.022, 0.0043], ["Si", 0.4796, 0.7696, 0.9947], ["Si", 0.7605, 0.4929, 0.0049], ["O", 0.9306, 0.9823, 0.8139], ["O", 0.5153, 0.7457, 0.9445], ["In", 0.5887, 0.2534, 0.8574], ["O", 0.7645, 0.3002, 0.6032], ["In", 0.6956, 0.9236, 0.568], ["In", 0.7429, 0.9484, 0.8304], ["O", 0.8369, 0.5671, 0.8706], ["O", 0.6222, 0.1229, 0.9856], ["O", 0.7871, 0.9551, 0.9634], ["O", 0.8523, 0.8371, 0.5934], ["Ta", 0.6128, 0.3935, 0.5958], ["Ta", 0.8698, 0.8776, 0.9188], ["O", 0.759, 0.8842, 0.6828], ["In", 0.2665, 0.5968, 0.8309], ["Ta", 0.4024, 0.4081, 0.7675], ["O", 0.3379, 0.259, 0.7313], ["Ta", 0.7858, 0.8104, 0.7358], ["O", 0.7862, 0.643, 0.7075], ["O", 0.0892, 0.6207, 0.6999], ["In", 0.683, 0.5078, 0.9059], ["O", 0.3482, 0.7286, 0.8685], ["O", 0.3232, 0.0376, 0.5319], ["Ta", 0.6661, 0.6137, 0.518], ["O", 0.24, 0.4372, 0.786], ["O", 0.2889, 0.4655, 0.9538], ["O", 0.4308, 0.5738, 0.7917], ["O", 0.501, 0.3146, 0.8023], ["O", 0.6179, 0.1185, 0.4413], ["O", 0.5388, 0.5356, 0.5664], ["In", 0.1658, 0.662, 0.5166], ["In", 0.4035, 0.6296, 0.5966], ["O", 0.2429, 0.0373, 0.9548], ["O", 0.06, 0.8114, 0.5351], ["O", 0.7266, 0.847, 0.8879], ["O", 0.4844, 0.9687, 0.698], ["O", 0.5579, 0.8451, 0.8257], ["O", 0.5905, 0.74, 0.7402], ["Ta", 0.1141, 0.531, 0.6513], ["In", 0.1484, 0.3407, 0.8395], ["O", 0.7076, 0.946, 0.7659], ["O", 0.2707, 0.9113, 0.638], ["O", 0.9286, 0.0248, 0.8976], ["In", 0.1527, 0.9798, 0.515], ["O", 0.1045, 0.9907, 0.5823], ["Ta", 0.3614, 0.3505, 0.9151], ["O", 0.2755, 0.1692, 0.6206], ["O", 0.5844, 0.2418, 0.5529], ["O", 0.2846, 0.5266, 0.6318], ["O", 0.1261, 0.6221, 0.9841], ["O", 0.8741, 0.8724, 0.444], ["O", 0.4702, 0.3067, 0.6188], ["O", 0.5891, 0.638, 0.8685], ["O", 0.3103, 0.7869, 0.7198], ["O", 0.2476, 0.8032, 0.4753], ["O", 0.2207, 0.235, 0.902], ["Ta", 0.7598, 0.2325, 0.5344], ["Ta", 0.9522, 0.6296, 0.8364], ["In", 0.5149, 0.9148, 0.7623], ["O", 0.4452, 0.4624, 0.7102], ["O", 0.8249, 0.1428, 0.6918], ["O", 0.7672, 0.0661, 0.5307], ["Ta", 0.39, 0.8513, 0.6734], ["O", 0.1753, 0.1936, 0.7975], ["In", 0.8872, 0.2988, 0.6547], ["O", 0.088, 0.5366, 0.8542], ["O", 0.868, 0.3907, 0.7105], ["O", 0.8233, 0.6357, 0.5414], ["O", 0.9596, 0.45, 0.4629], ["O", 0.1891, 0.0729, 0.6993], ["In", 0.4303, 0.1371, 0.5777], ["O", 0.7211, 0.6943, 0.4676], ["O", 0.7613, 0.27, 0.4764], ["Ta", 0.8526, 0.0136, 0.6573], ["O", 0.7009, 0.5651, 0.9655], ["O", 0.7303, 0.1224, 0.8575], ["O", 0.1521, 0.3743, 0.6728], ["O", 0.5119, 0.9638, 0.5806], ["In", 0.4285, 0.8727, 0.5258], ["O", 0.1005, 0.4953, 0.5372], ["Ta", 0.8305, 0.514, 0.7457], ["O", 0.4823, 0.7162, 0.6502], ["Ta", 0.299, 0.0686, 0.8997], ["O", 0.9543, 0.2248, 0.9461], ["O", 0.3011, 0.4343, 0.8659], ["O", 0.4931, 0.9224, 0.4686], ["O", 0.1591, 0.9492, 0.7732], ["O", 0.8621, 0.3927, 0.988], ["O", 0.4295, 0.9504, 0.8968], ["In", 0.0671, 0.3358, 0.4981], ["O", 0.6742, 0.489, 0.7673], ["O", 0.9657, 0.4605, 0.6258], ["O", 0.1257, 0.6255, 0.4458], ["O", 0.7507, 0.3239, 0.8951], ["O", 0.9627, 0.7732, 0.9549], ["O", 0.0176, 0.918, 0.651], ["Ta", 0.0191, 0.8298, 0.5943], ["O", 0.4338, 0.2664, 0.964], ["In", 0.6086, 0.6478, 0.8032], ["Ta", 0.0757, 0.9095, 0.8249], ["O", 0.5999, 0.7636, 0.5407], ["O", 0.639, 0.4855, 0.6447], ["O", 0.7207, 0.4338, 0.5425], ["O", 0.0323, 0.0422, 0.472], ["O", 0.803, 0.7085, 0.7935], ["O", 0.1836, 0.991, 0.8632], ["O", 0.9758, 0.7936, 0.8653], ["O", 0.0824, 0.6771, 0.6114], ["O", 0.427, 0.1851, 0.883], ["Ta", 0.8759, 0.2023, 0.8924], ["O", 0.9504, 0.8355, 0.737], ["O", 0.2077, 0.2382, 0.4753], ["O", 0.5221, 0.4015, 0.8969], ["O", 0.392, 0.044, 0.7801], ["O", 0.3211, 0.7265, 0.5508], ["O", 0.548, 0.5312, 0.4782], ["Ta", 0.4966, 0.7874, 0.8854], ["O", 0.3793, 0.382, 0.4459], ["O", 0.9547, 0.5215, 0.7863], ["O", 0.9324, 0.2912, 0.5418], ["O", 0.1135, 0.7345, 0.8039], ["O", 0.0018, 0.15, 0.6381], ["O", 0.9793, 0.2682, 0.8549], ["In", 0.9153, 0.4833, 0.5621], ["Ta", 0.1519, 0.0623, 0.6395], ["In", 0.3381, 0.3376, 0.6659], ["O", 0.7496, 0.0515, 0.6151], ["In", 0.5801, 0.594, 0.6941], ["O", 0.3726, 0.8732, 0.9896], ["Ta", 0.254, 0.1121, 0.7555], ["In", 0.1279, 0.7743, 0.7367]]}, "definitions": "The barrier for holes is the channel's valence edge less the insulator's, and that for electrons is the insulator's conduction edge less the channel's. By our own rule, the glass's valence edge passes over one filled level for every 20 anions, which in oxides usually puts it 0.2 to 0.7 eV under the highest, and with nitrogen can put it further. Its conduction edge passes over up to as many empty levels that are spread over fewer than ten atoms.", "run_times": ["r²SCAN and HSE06 on the channel's crystal in our DFT code (8 atoms): 26 s on 16 vCPUs (Intel Xeon).", "melt, quench and vibrations of the glass with PET-MAD, 6 runs (108 atoms): 1,815 to 2,124 s each on 4 vCPUs (AMD EPYC).", "r²SCAN relaxation of the glass in our DFT code, 6 runs (108 atoms): 241 to 476 s each on 16 vCPUs (AMD EPYC).", "levels of the glass in our DFT code, once with HSE06 and twice with dielectric-dependent PBE0, 6 runs (108 atoms): 308 to 527 s each on 16 vCPUs (AMD EPYC, Intel Xeon).", "melt and quench of the insulator on the channel with PET-MAD, 10 runs (218 atoms): 458 to 1,276 s each on 16 vCPUs (AMD EPYC, Intel Xeon).", "r²SCAN relaxation of the stack in our DFT code, 10 runs (218 atoms): 118 to 453 s each on 16 vCPUs (AMD EPYC, Intel Xeon)."]}